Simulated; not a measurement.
{"material": "amorphous SiO₂/largely crystalline HfO₂ with an oxide layer of 75% Sc and 25% Zr", "family": "dipole layers between amorphous silica and largely crystalline hafnia", "design": {"dopant": "Sc", "codopant": "Zr", "share": 25}, "added_cations_1e14_per_cm2": {"Sc": 5.44, "Zr": 1.81}, "method": "Learned potentials made this structure. NEP89 quenched the two films, and PET-MAD relaxed them, and then, with every mass set to 25 u, melted the middle of the stack at 5000 K, held it at 3200 K for 4.5 ps, cooled it to 1400 K in 9 ps and then to 100 K, and relaxed it. r²SCAN at 500 eV (PAW, Γ point, dipole correction) then relaxed it for up to 12 steps, towards 0.12 eV/Å. Atoms tagged 0 stayed where the potentials put them, and those tagged 2 moved as one body. The undoped stacks' and crystalline oxides' values were calculated beforehand in the DFT code, with the same PAW files. A threshold shift is the vacuum step of a blank, which is the same stack with a layer of HfO₂, less this stack's.", "check_against_measurements": "This method missed its check: for six elements, differences between mean shifts were 0.32 V off, where 0.25 was allowed and predicting no change gives 0.44. That supports a large change's direction, and not its size. The other quantities are unchecked. Measured with Sc alone, in other stacks: −0.05 V for a whole film of its oxide, with fixed charge taken out (Adachi et al., ECS Transactions 11(4), 157, 2007). No measured shift was compared for Zr.", "limits": "There is no silicon channel, gate metal or fixed charge, and the layer was put at the interface by hand. The potentials have no explicit long-range electrostatics. PET-MAD's energies favour large dipoles more than r²SCAN's do, so it probably exaggerates differences between layers. The slab's free faces can set its gap. The melt's height is fixed by an assumed volume for each oxide, which the added thickness mostly repeats.", "note": "This is one small glass. Its step scatters from glass to glass by 0.6 to 1.2 V, depending on the layer, so only the mean of many is a prediction. A state's shares are as the DFT code divides it among the atoms, and another division would give other shares.", "zero_of_the_shifts": "The blank only adds HfO₂ to HfO₂, which should shift nothing, yet its vacuum step lies 0.26 ± 0.05 V from that of the stack with no layer, for an unknown cause. So the zero of these shifts is unsure by about that much, and those from the blank were mostly more negative than the measured ones. This layer's mean shift is negative from the blank and positive from the stack with no layer, so the calculation doesn't show which way it moves a threshold.", "threshold_shift_of_all_cells_V": {"mean": -0.124, "standard_error": 0.065, "cells": 127, "mean_from_the_stack_with_no_layer": 0.14}, "r2SCAN": {"vacuum_step_hafnia_less_silica_eV": -1.424, "slab_gap_eV": 4.062, "highest_filled_state_shares": {"Si": 0.01, "O": 0.95, "Hf": 0.02, "Sc": 0.01, "Zr": 0.0}, "lowest_empty_state_shares": {"Si": 0.01, "O": 0.34, "Hf": 0.05, "Sc": 0.11, "Zr": 0.49}, "threshold_shift_V": 0.051, "largest_force_left_eV_per_angstrom": 0.116, "dopants": {"Sc": {"effective_coordination_number": 4.69, "oxygen_bond_angstrom": 2.047, "share_of_its_oxygens_on_Si": 0.28, "share_of_its_oxygens_on_Hf": 0.76}, "Zr": {"effective_coordination_number": 4.22, "oxygen_bond_angstrom": 2.023, "share_of_its_oxygens_on_Si": 0.62, "share_of_its_oxygens_on_Hf": 0.25}}, "Si_O_Si_bridges": 40, "oxygens_on_one_Si": 16, "O_O_bonds": 0}, "structure_from_the_learned_potentials": {"cell_angstrom": [10.5, 10.5, 29.0], "elements": "Si Si Si O Si O Si O O O O Si Si Si Si O O Si O Si Si O O Si O Si O O Si O O Si O Si O Si Si O Si Si Si O O O O O O O O Si O O O O Si O O O O O O O O O O O O O O O O O O Hf Hf O O O O O O O O O Hf O O O O O O O O Hf O O O Hf O Hf O O Hf O Hf Hf Hf O O O Hf O O Hf Hf O O Hf O O Hf Hf O O O Hf Hf O O Hf Hf O Hf O O O O Hf Hf O O Hf O O Sc O Sc O Sc Sc O O O O O Zr O O Sc O Sc Zr O O O", "tags": "101111000111011101011101101001101000010001110000010101001001000001010111211112112111222122212111221211221122222222112222112121111211212112121221111111111111111111111", "positions_angstrom": [[3.022, 6.611, 11.48], [4.583, 10.281, 6.241], [5.807, 5.943, 11.219], [2.208, 5.455, 12.343], [5.614, 3.862, 14.938], [8.331, 3.626, 10.244], [7.96, 3.932, 8.627], [3.571, 0.845, 5.484], [2.392, 4.998, 7.746], [7.244, 7.235, 17.451], [5.895, 6.757, 9.816], [8.649, 6.916, 12.111], [2.43, 1.911, 6.0], [6.525, 9.433, 14.554], [5.235, 2.778, 10.598], [2.752, 0.831, 9.864], [4.439, 0.126, 7.844], [1.925, 3.918, 12.709], [9.932, 1.533, 7.5], [8.89, 1.001, 13.835], [8.121, 2.121, 10.908], [4.534, 6.52, 12.031], [4.771, 2.489, 9.022], [2.523, 1.561, 11.272], [5.464, 4.352, 10.86], [3.667, 1.329, 8.646], [3.089, 6.312, 9.887], [2.744, 3.464, 5.572], [8.448, 7.494, 6.798], [5.611, 3.248, 13.446], [0.67, 3.933, 13.759], [3.612, 7.319, 6.529], [1.748, 3.011, 11.335], [7.721, 10.218, 6.06], [0.664, 5.128, 5.88], [2.115, 6.365, 8.577], [6.062, 6.389, 8.267], [6.529, 1.88, 10.898], [2.249, 4.91, 6.121], [8.604, 1.15, 8.353], [9.87, 1.815, 5.896], [4.132, 1.977, 11.615], [0.177, 8.819, 10.205], [9.002, 6.782, 10.517], [9.361, 3.34, 5.559], [0.924, 1.578, 5.431], [7.606, 2.42, 8.169], [9.434, 7.773, 8.076], [8.337, 8.736, 5.758], [10.049, 7.492, 9.521], [4.711, 6.505, 7.407], [4.521, 4.987, 15.274], [7.852, 10.403, 7.673], [9.163, 2.128, 14.93], [9.651, 4.77, 6.302], [9.295, 4.494, 7.875], [0.666, 6.367, 9.231], [6.132, 10.405, 5.715], [3.072, 6.178, 5.472], [9.415, 5.912, 13.123], [4.128, 8.732, 5.942], [7.008, 7.414, 7.492], [8.808, 6.131, 5.968], [6.715, 4.896, 8.257], [2.352, 7.602, 7.538], [10.368, 0.225, 13.751], [8.712, 0.802, 5.317], [1.81, 0.499, 12.22], [2.51, 1.845, 7.628], [8.882, 1.034, 9.945], [7.116, 6.288, 12.083], [8.577, 1.705, 12.415], [8.587, 1.745, 23.61], [3.453, 7.005, 19.543], [8.137, 0.025, 19.556], [2.101, 8.517, 19.443], [4.616, 8.766, 19.918], [8.556, 3.496, 21.656], [9.817, 5.145, 19.917], [9.336, 7.338, 15.471], [0.902, 8.731, 23.683], [7.042, 4.596, 15.258], [1.074, 1.669, 16.376], [10.068, 7.001, 18.167], [4.711, 5.233, 22.14], [8.59, 8.737, 23.619], [8.554, 10.484, 21.664], [9.521, 3.399, 17.948], [5.831, 3.486, 21.843], [3.341, 1.737, 23.622], [8.56, 6.995, 21.654], [4.34, 7.153, 17.731], [0.586, 6.989, 21.854], [3.185, 3.678, 19.537], [9.627, 5.008, 16.11], [7.274, 5.318, 19.554], [3.342, 8.728, 23.61], [7.3, 6.986, 23.236], [9.473, 0.007, 17.994], [9.967, 5.241, 22.141], [6.91, 7.912, 14.216], [7.06, 3.152, 17.684], [7.295, 3.491, 23.236], [3.308, 6.966, 21.662], [4.55, 1.572, 13.87], [3.26, 10.299, 19.597], [9.967, 8.736, 22.153], [3.301, 10.49, 21.665], [3.302, 3.477, 21.656], [3.34, 5.224, 23.616], [9.967, 1.738, 22.148], [0.9, 1.739, 23.678], [0.897, 5.239, 23.674], [7.298, 10.488, 23.244], [5.884, 8.684, 17.903], [1.375, 3.251, 18.843], [0.579, 3.488, 21.857], [2.052, 10.484, 23.253], [6.151, 8.734, 23.668], [0.58, 10.486, 21.87], [8.137, 3.566, 19.548], [0.208, 5.879, 14.63], [6.146, 5.237, 23.665], [1.022, 9.223, 16.491], [8.587, 5.245, 23.607], [0.333, 5.121, 17.981], [5.618, 1.872, 18.128], [2.246, 5.572, 18.755], [4.195, 1.76, 19.864], [2.05, 6.98, 23.247], [8.39, 6.954, 19.431], [1.603, 0.352, 18.661], [4.71, 1.738, 22.146], [4.115, 0.066, 17.788], [6.148, 1.744, 23.669], [9.62, 1.701, 20.022], [6.971, 1.859, 19.818], [4.718, 8.732, 22.143], [0.176, 1.706, 18.259], [5.826, 10.487, 21.859], [9.671, 8.82, 20.069], [2.051, 3.484, 23.245], [5.832, 6.983, 21.845], [4.391, 5.244, 20.092], [2.456, 0.147, 16.593], [7.216, 8.652, 19.546], [7.489, 6.609, 15.57], [6.661, 0.123, 18.093], [1.214, 1.879, 14.437], [3.521, 5.388, 16.848], [1.608, 5.554, 16.229], [2.862, 2.947, 13.637], [5.856, 9.314, 16.013], [8.037, 10.264, 14.528], [4.163, 3.548, 17.844], [10.148, 9.016, 15.066], [2.323, 8.016, 11.763], [5.627, 10.419, 13.631], [0.361, 8.895, 18.486], [9.233, 8.42, 12.511], [8.401, 3.445, 16.194], [0.728, 9.119, 12.078], [0.869, 7.934, 13.987], [5.337, 2.352, 15.69], [2.932, 0.7, 14.79]]}, "structure_after_r2SCAN": {"cell_angstrom": [10.5, 10.5, 29.0], "elements": "Si Si Si O Si O Si O O O O Si Si Si Si O O Si O Si Si O O Si O Si O O Si O O Si O Si O Si Si O Si Si Si O O O O O O O O Si O O O O Si O O O O O O O O O O O O O O O O O O Hf Hf O O O O O O O O O Hf O O O O O O O O Hf O O O Hf O Hf O O Hf O Hf Hf Hf O O O Hf O O Hf Hf O O Hf O O Hf Hf O O O Hf Hf O O Hf Hf O Hf O O O O Hf Hf O O Hf O O Sc O Sc O Sc Sc O O O O O Zr O O Sc O Sc Zr O O O", "tags": "101111000111011101011101101001101000010001110000010101001001000001010111211112112111222122212111221211221122222222112222112121111211212112121221111111111111111111111", "positions_angstrom": [[3.009, 6.624, 11.46], [4.583, 10.281, 6.241], [5.796, 5.978, 11.226], [2.13, 5.468, 12.222], [5.363, 4.165, 15.02], [8.304, 3.653, 10.239], [7.96, 3.932, 8.627], [3.571, 0.845, 5.484], [2.392, 4.998, 7.746], [6.97, 7.594, 17.501], [5.888, 6.773, 9.813], [8.618, 7.017, 12.074], [2.43, 1.911, 6.0], [6.316, 9.698, 14.564], [5.188, 2.816, 10.605], [2.755, 0.865, 9.881], [4.439, 0.126, 7.844], [1.75, 3.987, 12.665], [9.932, 1.533, 7.5], [8.73, 1.206, 13.891], [8.067, 2.158, 10.904], [4.507, 6.515, 12.038], [4.771, 2.489, 9.022], [2.463, 1.589, 11.285], [5.48, 4.383, 10.86], [3.667, 1.329, 8.646], [3.105, 6.358, 9.866], [2.744, 3.464, 5.572], [8.448, 7.494, 6.798], [5.377, 3.516, 13.546], [0.532, 4.084, 13.763], [3.612, 7.319, 6.529], [1.578, 2.981, 11.361], [7.721, 10.218, 6.06], [0.664, 5.128, 5.88], [2.115, 6.365, 8.577], [6.062, 6.389, 8.267], [6.475, 1.91, 10.925], [2.249, 4.91, 6.121], [8.604, 1.15, 8.353], [9.87, 1.815, 5.896], [4.039, 2.114, 11.638], [0.208, 8.817, 10.195], [8.964, 6.85, 10.49], [9.361, 3.34, 5.559], [0.924, 1.578, 5.431], [7.606, 2.42, 8.169], [9.434, 7.773, 8.076], [8.337, 8.736, 5.758], [10.057, 7.501, 9.512], [4.711, 6.505, 7.407], [4.271, 5.287, 15.356], [7.852, 10.403, 7.673], [8.818, 2.357, 14.99], [9.651, 4.77, 6.302], [9.295, 4.494, 7.875], [0.665, 6.362, 9.241], [6.132, 10.405, 5.715], [3.072, 6.178, 5.472], [9.419, 6.004, 13.033], [4.128, 8.732, 5.942], [7.008, 7.414, 7.492], [8.808, 6.131, 5.968], [6.715, 4.896, 8.257], [2.352, 7.602, 7.538], [10.244, 0.508, 13.885], [8.712, 0.802, 5.317], [1.786, 0.47, 12.205], [2.51, 1.845, 7.628], [8.833, 1.052, 9.959], [7.083, 6.408, 12.099], [8.523, 1.845, 12.426], [8.223, 2.127, 23.689], [3.14, 7.38, 19.61], [7.812, 0.397, 19.633], [1.778, 8.873, 19.477], [4.282, 9.133, 20.023], [8.192, 3.878, 21.735], [9.49, 5.52, 19.978], [9.062, 7.508, 15.372], [0.538, 9.113, 23.762], [6.791, 4.908, 15.329], [0.817, 2.006, 16.488], [9.758, 7.34, 18.196], [4.347, 5.616, 22.219], [8.226, 9.12, 23.698], [8.19, 10.867, 21.743], [9.208, 3.738, 18.031], [5.467, 3.869, 21.922], [2.977, 2.12, 23.701], [8.195, 7.378, 21.733], [4.056, 7.534, 17.807], [0.222, 7.372, 21.933], [2.872, 4.052, 19.611], [9.431, 5.208, 16.134], [6.955, 5.69, 19.62], [2.978, 9.111, 23.689], [6.936, 7.369, 23.315], [9.151, 0.398, 18.096], [9.602, 5.624, 22.22], [6.572, 8.155, 14.219], [6.758, 3.526, 17.764], [6.931, 3.873, 23.315], [2.943, 7.349, 21.741], [4.348, 1.826, 13.995], [2.944, 10.656, 19.677], [9.603, 9.119, 22.232], [2.937, 10.872, 21.744], [2.938, 3.86, 21.735], [2.976, 5.607, 23.695], [9.603, 2.121, 22.227], [0.536, 2.122, 23.757], [0.533, 5.621, 23.753], [6.934, 10.871, 23.323], [5.592, 9.061, 17.95], [1.059, 3.619, 18.936], [0.215, 3.871, 21.936], [1.687, 10.867, 23.332], [5.787, 9.117, 23.747], [0.216, 10.868, 21.949], [7.825, 3.935, 19.621], [0.022, 6.035, 14.664], [5.782, 5.62, 23.744], [0.649, 9.533, 16.521], [8.223, 5.628, 23.686], [0.04, 5.454, 18.039], [5.312, 2.25, 18.203], [1.95, 5.937, 18.802], [3.855, 2.125, 19.931], [1.686, 7.363, 23.326], [8.075, 7.31, 19.474], [1.282, 0.687, 18.74], [4.346, 2.121, 22.225], [3.81, 0.343, 17.864], [5.784, 2.126, 23.748], [9.294, 2.082, 20.111], [6.634, 2.239, 19.898], [4.354, 9.115, 22.222], [-0.13, 2.063, 18.353], [5.462, 10.87, 21.938], [9.333, 9.184, 20.131], [1.687, 3.867, 23.324], [5.468, 7.365, 21.924], [4.058, 5.623, 20.173], [2.127, 0.416, 16.698], [6.886, 9.013, 19.595], [7.167, 6.926, 15.621], [6.349, 0.502, 18.166], [1.017, 2.135, 14.561], [3.263, 5.744, 16.924], [1.371, 5.829, 16.287], [2.692, 3.079, 13.639], [5.705, 9.658, 16.052], [7.892, 10.402, 14.483], [3.862, 3.92, 17.924], [9.944, 9.162, 14.971], [2.32, 8.026, 11.791], [5.45, 10.712, 13.656], [0.024, 9.252, 18.538], [9.188, 8.526, 12.497], [8.118, 3.711, 16.262], [0.749, 9.144, 12.059], [0.761, 8.052, 14.03], [5.1, 2.666, 15.809], [2.716, 0.957, 14.932]]}, "run_times": ["melt and quench of 2 cells with the learned potential PET-MAD, 64 runs (165 atoms): 1,986 to 4,777 s each on 4 vCPUs (AMD EPYC, Intel Xeon).", "r²SCAN relaxation, 128 runs (165 atoms): 116 to 967 s each on 16 vCPUs (AMD EPYC, Intel Xeon).", "HSE06 single point, 4 runs (165 atoms): 430 to 681 s each on 16 vCPUs (AMD EPYC)."]}